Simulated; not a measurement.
{"formula": "Ba5P3", "space_group": "C2/m", "property": "magnetic ground state among collinear orders", "method": {"name": "r²SCAN+rVV10", "program": "dft", "known_error": "On insulators without a U in our tests, it told rightly whether a magnet has a net moment or is an antiferromagnet in 124 of 135, missed measured ordered moments by 0.4 μB on average, and gave an order to 9 of 22 that really have none. Its competing phases and elements may have used any of our builds. Put on one zero, their energies agreed within 0.13 meV per atom in nine of ten, but about one magnetic run in fifty ended in another state."}, "notes": ["The moments are spins alone, and a site's is that within a sphere whose radius is about 0.4 of its atom's shortest bond.", "A label such as Ba1 counts that element's sites, in the structure's order."], "caution": "Some of these results are doubtful; see the notes after them.", "values": {"magnetic_order": "antiferromagnetic", "kind_of_order_is_decided_in_this_method": true, "net_moment_μB_per_formula_unit": 0.0, "site_moments_μB": {"Ba1": [0.02, -0.02], "Ba2": [0.01, -0.01], "Ba3": [0.01, -0.01], "P3": [0.01, -0.01]}, "list_of_orders": [{"order": "spins opposed in all of the Ba3–Ba3 pairs at 5.17 Å and all at 7.02 Å", "energy_meV_per_magnetic_atom": -5.6}, {"order": "the ground state's order (spins opposed in none of the Ba1–P3 pairs at 3.14 Å, all at 3.16 Å, all of the Ba3–P3 pairs at 3.34 Å and all of the Ba3–Ba3 pairs at 5.17 Å)", "energy_meV_per_magnetic_atom": -5.0}, {"order": "spins opposed in none of the Ba1–P3 pairs at 3.14 Å, all at 3.16 Å, none of the Ba3–P3 pairs at 3.34 Å, all of the Ba3–Ba3 pairs at 5.17 Å and all at 7.02 Å", "energy_meV_per_magnetic_atom": -3.8}, {"order": "parallel spins", "energy_meV_per_magnetic_atom": 0}]}, "structure": {"cell": {"a": 7.841, "b": 17, "c": 8.727, "beta": 104.55}, "sites": [["Ba", "4i", 0.2185, 0, 0.4656], ["Ba", "8j", 0.1885, 0.3078, 0.71], ["Ba", "8j", 0.2443, 0.1061, 0.9011], ["P", "4g", 0, 0.2476, 0], ["P", "4h", 0, 0.1598, 0.5], ["P", "4i", 0.4645, 0, 0.2299]], "relaxed_in": "r²SCAN+rVV10", "starting_structure": "a calculated one from the Alexandria database"}, "ground_state": {"method": "r²SCAN+rVV10", "program": "dft", "energy_above_hull_meV_per_atom": 51}, "notes_on_the_results": {"notes": ["By their coarse meshes of k-points, the list's energies can be several meV off.", "The crystal lies 51 meV per atom above another structure of this formula, one built by analogy in space group P6_3/mcm.", "Spins are opposed in half of the Ba1–P3 pairs at 3.15 Å and in all of the Ba3–P3 pairs at 3.33 Å. Each spin is spread over several atoms or lies between them. The spin density's absolute value adds up to 0.62 μB per formula unit, and the moments within atomic spheres, without their signs, to 0.08. The state that counts as parallel spins has a net moment of 0.48 μB per formula unit.", "This is the lowest state found from 18 collinear starts. The list's distances and energies, per magnetic atom, are from rougher runs with fewer k-points, on the structure relaxed from parallel spins. With the two compared states relaxed and with the full k-points, this state lies 7.4 meV per magnetic atom below parallel spins. Most of the moment lies outside the spheres of the atoms that count as magnetic, so these energies aren't couplings between those atoms' spins. The list leaves out the starts that lost their opposed spins, or that were compared only on other k-points, and some higher states. With the full k-points, the start that is lowest in the list ends 0.4 meV per magnetic atom above this order, before either is relaxed. The atoms that count as magnetic here are 2/5 of the Ba and 1/3 of the P.", "In its magnetic order, a distortion strains the crystal by up to 0.3% and shifts atoms by up to 0.02 Å, which is averaged out in the structure that is given."]}}